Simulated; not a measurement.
{"formula": "Y4RuCu2Zn", "space_group": "R-3m", "property": "Bader charges", "method": {"name": "r²SCAN, with Bader's analysis of the density", "program": "our DFT code", "known_error": "In our tests on over 100 crystals, our DFT code's and VASP's mean charges of an element differed by 0.01 e in the median, and by about 0.3 e at most, in perchlorates, where our DFT code's match a calculation with all the electrons."}, "notes": ["A Bader charge is not an oxidation state: in a salt it's usually smaller, and in an alloy it also counts how the atoms share the space.", "Our own script averages the atoms' charges, and gives any maximum of the density on a bond between two like atoms of a non-metal or metalloid to those atoms.", "Electrons between the atoms, as in an electride, count as an atom's unless the density has a maximum there."], "structure": {"cell": {"a": 4.917, "c": 23.98}, "sites": [["Y", "6c", 0, 0, 0.1205], ["Y", "6c", 0, 0, 0.3712], ["Ru", "3a", 0, 0, 0], ["Cu", "6c", 0, 0, 0.2476], ["Zn", "3b", 0, 0, 0.5]], "relaxed_in": "r²SCAN", "starting_structure": "a calculated one from the Alexandria database"}, "values": {"mean_charges_e": {"Y": 1.5, "Ru": -2.14, "Cu": -1.27, "Zn": -1.33}, "mean_basin_volumes_Å3": {"Y": 16.3, "Ru": 29.7, "Cu": 23.4, "Zn": 25.9}}, "ground_state": {"method": "r²SCAN", "program": "our DFT code", "energy_above_hull_meV_per_atom": 10, "magnetic_order": "none"}, "run_times": {"this_property": ["Our DFT code, r²SCAN single point with Bader charges (8 atoms, 500 k-points): 17 s on 4 vCPUs (AMD EPYC)."]}}